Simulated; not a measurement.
{"formula": "Ba2B6O9(OH)4", "space_group": "P2_1", "property": "band gap under pressure", "method": {"name": "r²SCAN, from cells of slightly less and more volume with the shape and atoms relaxed, at 0 K", "program": "dft", "known_error": "In our tests of r²SCAN on nine mostly stiff crystals without moments, the gap's dE/d ln V was on average 1.0 eV from the measured one and its dE/dP 7 meV per GPa, though a soft crystal's error per GPa can be many times that."}, "notes": ["The remaining notes are on the crystal's structure and ground state.", "The gap in r²SCAN is typically 20 to 30% too narrow, by our tests."], "values": {"gap_slope_with_pressure_meV_per_GPa": 98.9, "gap_slope_with_log_volume_eV": -6.41, "least_direct_gap_slope_with_log_volume_eV": -6.41, "hydrostatic_bulk_modulus_GPa": 64.8}, "structure": {"cell": {"a": 6.837, "b": 8.721, "c": 8.474, "beta": 100.68}, "sites": [["Ba", "2a", 0.1952, 0, 0.2822], ["Ba", "2a", 0.2458, 0.1397, 0.7638], ["H", "2a", 0.184, 0.8017, 0.6051], ["H", "2a", 0.3228, 0.5477, 0.7381], ["H", "2a", 0.3789, 0.8387, 0.0062], ["H", "2a", 0.4416, 0.2692, 0.2095], ["B", "2a", 0.0721, 0.3544, 0.0574], ["B", "2a", 0.0955, 0.3638, 0.3667], ["B", "2a", 0.1403, 0.6344, 0.0527], ["B", "2a", 0.355, 0.5699, 0.4089], ["B", "2a", 0.367, 0.463, 0.9636], ["B", "2a", 0.4577, 0.2935, 0.4526], ["O", "2a", 0.0083, 0.5158, 0.0344], ["O", "2a", 0.0375, 0.2944, 0.2075], ["O", "2a", 0.063, 0.7747, 0.0794], ["O", "2a", 0.0823, 0.8736, 0.5573], ["O", "2a", 0.162, 0.5273, 0.3614], ["O", "2a", 0.2507, 0.2705, 0.4657], ["O", "2a", 0.2669, 0.465, 0.7924], ["O", "2a", 0.2802, 0.337, 0.039], ["O", "2a", 0.3351, 0.6137, 0.0411], ["O", "2a", 0.4087, 0.7232, 0.4078], ["O", "2a", 0.4171, 0.9459, 0.0173], ["O", "2a", 0.4879, 0.721, 0.6908], ["O", "2a", 0.4973, 0.962, 0.5481]], "relaxed_in": "r²SCAN", "starting_structure": "a measured one from the Crystallography Open Database"}, "ground_state": {"method": "r²SCAN", "program": "dft", "energy_above_hull_meV_per_atom": 0, "band_gap_eV": 6.06, "magnetic_order": "none"}, "notes_on_the_results": {"notes": ["With 2% less and more volume (steps of 0.02 in ln V), and the shape and atoms relaxed, the pressure changes by +1.38 and −1.21 GPa, which is a bulk modulus of 64.8 GPa. Each 1% of volume changes a by 0.39%, b by 0.20% and c by 0.42%, and the angles too.", "The r²SCAN gap changes by +130 meV when squeezed and by −127 meV when stretched, so dE/d ln V is −6.41 eV and dE/dP is 98.9 meV per GPa.", "The gap stays direct, so the least direct gap has nearly the same slope."]}, "run_times": {"this_property": ["r²SCAN relaxation in a fixed cell, 9 runs (50 atoms, 90 k-points): from 66 s (4 steps) to 2.4 min (8 steps) on 16 vCPUs (AMD EPYC), summing to 15 min.", "r²SCAN single point with band energies, 3 runs (50 atoms, 24 k-points, bands at 28 k-points): 25 to 27 s each on 16 vCPUs (AMD EPYC), summing to 77 s.", "Together these used 4.2 vCPU-hours."]}}